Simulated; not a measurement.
{"formula": "Ba2PdAs3", "space_group": "Fmmm", "property": "band gap", "method": {"name": "HSE06, without phonons or spin–orbit coupling", "program": "dft", "known_error": "In our tests HSE06 closed several narrow gaps, of up to 0.3 eV, and an optical one of 0.75 eV. A zero can also be false where the real crystal has a lower symmetry."}, "structure": {"cell": {"a": 9.338, "b": 9.361, "c": 14.8}, "sites": [["Ba", "8f", 0.25, 0.25, 0.25], ["Ba", "8h", 0, 0.2368, 0], ["Pd", "8i", 0, 0, 0.3256], ["As", "8i", 0, 0, 0.1604], ["As", "16n", 0.2243, 0, 0.4175]], "relaxed_in": "r²SCAN+rVV10", "starting_structure": "a calculated one from the Alexandria database"}, "values": {"band_gap_eV": 0.0}, "ground_state": {"method": "r²SCAN+rVV10", "program": "dft", "energy_above_hull_meV_per_atom": 67, "band_gap_eV": 0.0, "magnetic_order": "none"}, "notes_on_the_results": {"notes": ["The remaining notes are on the crystal's structure and ground state.", "Another structure of this formula, one built by analogy with a form of Ba₂PdP₃, in space group P2_1/c, lies 52 meV per atom below the crystal."]}, "run_times": {"this_property": ["HSE06 single point with band energies (12 atoms, 45 k-points, bands at 7 k-points): 43 s on 16 vCPUs (Intel Xeon)."]}}